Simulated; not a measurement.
{"formula": "CdCr2Se4", "space_group": "Fd-3m", "property": "the electronic and static permittivities, Born charges and optical vibrations at Γ", "method": {"name": "the dielectric response, starting from the crystal as relaxed in PBE+D3", "program": "our DFT code", "run_in": "PBE+D3", "as_run": ["Our DFT code calculated the response to a field and the vibrations at Γ by perturbation theory in PBE+D3, for the relaxed crystal, in its magnetic order. The k-mesh may be coarse for the vibrations. It wasn't refined further, since a small error in their forces would change the static permittivity by under 4%."], "by_quantity": ["birefringence: PBE+D3, of the electrons alone, at long wavelengths; in size", "refractive index: PBE+D3, of the electrons alone, at long wavelengths"], "in_general": "Perturbation theory gives the electronic permittivity and, except in most magnets, the Born charges. Where it can't take the ground state's functional, another stands in. Harmonic vibrations give the ions' part. Against measurements, r²SCAN's electronic permittivity was typically 5% off (HSE06's 2%), at worst 31% high or 66% low, and the top frequency 3%. Across 120 crystals, r²SCAN's static permittivity was typically 4% off below 20, and 21% above. Our DFT code gives the electrons' response and force constants. A repeat uses VASP. Our own scripts take slopes where runs give only forces or Berry phases, impose symmetry and sum rules, find the modes, and apply Gonze and Lee's formulas.", "caveats": ["In our tests r²SCAN's ε∞ was 7% above measurement in GaAs, but 29% in Cu₂O, whose band edge has d states."]}, "caution": "Some of these results are doubtful; see the notes after them.", "values": {"electronic_permittivity": 12.61, "static_permittivity": 15.0, "refractive_index": 3.551, "birefringence": 0, "lowest_optical_vibration_at_Γ_in_cm⁻¹": 76, "highest_vibration_at_Γ_without_the_longitudinal_shift_in_cm⁻¹": 298, "highest_vibration_at_Γ_with_the_longitudinal_shift_in_cm⁻¹": 298}, "structure": {"origin_choice": 2, "cell": {"a": 10.699}, "sites": [["Cd", "8a", 0.125, 0.125, 0.125], ["Cr", "16d", 0.5, 0.5, 0.5], ["Se", "32e", 0.265, 0.265, 0.265]], "relaxed_in": "PBE+D3", "starting_structure": "a measured one from the Crystallography Open Database"}, "notes_on_the_results": {"notes": ["Our DFT code calculated the response to a field and the vibrations at Γ by perturbation theory in PBE+D3, for the relaxed crystal, in its magnetic order. The k-mesh may be coarse for the vibrations. It wasn't refined further, since a small error in their forces would change the static permittivity by under 4%.", "Electronic permittivity ε∞, with the ions held: 12.61. Well below the gap and above the vibrations, the mean gives a refractive index of 3.551. In PBE+D3, whose gaps are usually too narrow, the least direct gap is only 0.39 eV, so the index and the figures that follow from it may be too large. In our tests r²SCAN's ε∞ was 7% above measurement in GaAs, but 29% in Cu₂O, whose band edge has d states.", "Born charges in e, as means over directions: Cd +2.26, Cr +1.96 (principal values +1.15, +1.15 and +3.57), Se −1.54.", "Static permittivity, with the ions free and the cell held: 15.0. Of the 2.42 that the ions add to the mean, 1.48 comes from the vibration at 262 cm⁻¹ (kinetic energy 75% Cr and 24% Se), 0.64 from that at 76 cm⁻¹ (46% Cd, 41% Se and 12% Cr) and 0.27 from that at 189 cm⁻¹ (50% Se, 32% Cd and 18% Cr). The polar vibrations' mean frequency, weighted by what each adds and taken over inverse squares, is 132 cm⁻¹.", "Optical vibrations at Γ, without the longitudinal shift, in cm⁻¹: 76* (×3), 83 (×3), 84 (×3), 138 (×3), 139 (×2), 150 (×2), 166 (×3), 189* (×3), 212, 219 (×3), 233, 236 (×2), 240 (×3), 262* (×3), 281* (×3), 298. Those marked * are infrared-active. The lowest one's kinetic energy is 46% Cd, 41% Se and 12% Cr, and the highest one's 90% Cr and 10% Se. With the field that a long polar wave brings, the polar vibrations reach 283 cm⁻¹ at most, so the highest frequency is still the 298 of one that isn't polar."], "on_the_method": {"caveats": ["In PBE+D3, whose gaps are usually too narrow, the least direct gap is only 0.39 eV, so the index and the figures that follow from it may be too large.", "D3's coefficients change steeply with this crystal's size, which may have given it a false cell, energy, modulus or magnetic order."]}}, "run_times": {"this_calculation": ["Our DFT code, PBE+D3 DFPT Γ-point phonons, permittivity and Born charges with their ground state (14 atoms, 5×5×5 k-mesh, 10×10×10 k-mesh for the field's response in a reduced basis, spin-polarised): 12 min on 16 vCPUs (AMD EPYC)."]}}